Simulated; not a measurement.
{"formula": "MgC2S2O6F6", "space_group": "R-3", "property": "Seebeck coefficient against doping and temperature", "of": {"carriers": "electrons"}, "method": {"name": "Boltzmann equation at a constant relaxation time, on r²SCAN's bands with spin–orbit coupling and without rVV10", "program": "The DFT code and BoltzTraP2 26.3.1", "known_error": "In our only tests with gaps over 1 eV in r²SCAN, on three oxides and TiCoSb, whose gaps reach 2.2 eV, it fell short of all 14 measured coefficients, typically by a third. Our checks add no k-points between the lines that a note describes, so a value can occasionally be off by several times what they show, above all where many bands cross near an edge, as in a supercell."}, "notes": ["Each mass is that of one parabolic band with as many electrons and the same conductivity or Seebeck coefficient.", "The values without an axis are for grains of all orientations side by side.", "While one sign of carrier conducts, the coefficient depends on how the relaxation time changes with energy, and not on its length. The second set of values has scattering in proportion to the density of states, which in doped crystals missed measurements by more, nearly always falling short, and sometimes had the wrong sign.", "The highest power factor is sought among the dopings of 10¹⁷ to 10²¹ per cm³ that give the coefficient the carriers' own sign, and leave the Fermi level within 0.5 eV of the gap.", "Doping only moves the Fermi level in the static crystal's bands, which is crude at 10²¹ per cm³. Phonon drag and polarons are left out, and whether the crystal can be so doped or so heated isn't calculated.", "The remaining notes are on the crystal's structure and ground state.", "The gap in r²SCAN+rVV10 is typically 20 to 30% too narrow, by our tests."], "structure": {"cell": {"a": 4.942, "c": 30.427}, "sites": [["Mg", "3a", 0, 0, 0], ["C", "6c", 0, 0, 0.2211], ["S", "6c", 0, 0, 0.2817], ["O", "18f", 0.0301, 0.4039, 0.3734], ["F", "18f", 0.0294, 0.2671, 0.2066]], "relaxed_in": "r²SCAN+rVV10", "starting_structure": "a calculated one from the Materials Cloud three-dimensional crystals database, as copied in the data set Massive Atomic Diversity"}, "values": {"net_doping_per_cm3": [1e+18, 1e+19, 1e+20, 1e+21], "seebeck_coefficient_microvolt_per_K": {"300 K": [-522, -325, -141, -28], "600 K": [-598, -400, -205, -57], "900 K": [-642, -444, -248, -85]}, "seebeck_coefficient_with_scattering_by_density_of_states_microvolt_per_K": {"300 K": [-480, -285, -117, 2], "600 K": [-568, -370, -181, -11], "900 K": [-608, -410, -214, -28]}, "seebeck_coefficient_by_axis_microvolt_per_K": {"a": {"300 K": [-525, -328, -144, -25], "600 K": [-600, -402, -207, -51], "900 K": [-641, -443, -246, -77]}, "c": {"300 K": [-483, -286, -96, -95], "600 K": [-562, -364, -177, -157], "900 K": [-660, -463, -282, -194]}}, "conductivity_over_relaxation_time_1e18_per_ohm_m_s": {"300 K": [0.026, 0.26, 2.5, 19], "600 K": [0.025, 0.25, 2.4, 19], "900 K": [0.023, 0.23, 2.2, 17]}, "conductivity_over_relaxation_time_by_axis_1e18_per_ohm_m_s": {"a": {"300 K": [0.037, 0.37, 3.6, 28], "600 K": [0.035, 0.35, 3.4, 27], "900 K": [0.032, 0.32, 3.2, 24]}, "c": {"300 K": [0.0059, 0.057, 0.44, 2.5], "600 K": [0.0039, 0.038, 0.33, 3.3], "900 K": [0.0034, 0.034, 0.32, 3.9]}}, "fermi_level_above_the_conduction_band_bottom_eV": {"300 K": [-0.09, -0.03, 0.05, 0.31], "600 K": [-0.24, -0.12, 0.02, 0.3], "900 K": [-0.4, -0.22, -0.03, 0.27]}, "conductivity_mass_in_electron_masses": {"300 K": [1.1, 1.1, 1.1, 1.4], "600 K": [1.1, 1.1, 1.2, 1.5], "900 K": [1.2, 1.2, 1.3, 1.6]}, "seebeck_mass_in_electron_masses": {"300 K": [1.2, 1.2, 1.2, 0.92], "600 K": [1.1, 1.1, 1.1, 0.96], "900 K": [1.1, 1.1, 1.0, 1.0]}, "highest_power_factor_over_relaxation_time_1e10_W_per_m_K2_s": {"300 K": 5.1, "600 K": 11, "900 K": 16}, "doping_at_that_power_factor_per_cm3": {"300 K": 9e+19, "600 K": 2e+20, "900 K": 3e+20}, "seebeck_coefficient_at_that_power_factor_microvolt_per_K": {"300 K": -153, "600 K": -165, "900 K": -165}, "gap_of_these_bands_eV": 7.77}, "ground_state": {"method": "r²SCAN+rVV10", "program": "dft", "energy_above_hull_meV_per_atom": 144, "magnetic_order": "none"}, "notes_on_the_results": {"notes": ["The bands have a gap of 7.77 eV, against a gap of 7.77 eV without spin–orbit coupling.", "Within 0.3 eV of their bottom, the conduction bands have minima at Γ (one valley) and at the zone-boundary point k = (0, 0, 1.5) (one valley, 0.29 eV higher). Here k is in the reciprocal axes of the conventional cell. Valleys with a barrier of under 15 meV between them count as one. Where two bands cross, the interpolation can make the crossing look like a valley.", "The sums count the calculated bands' states within 1.2 eV of the band edges, with BoltzTraP2's limit on the Fermi function's argument (fd._FD_XMAX) set to 60. For the second set, our script finds the mean squared velocity at each energy in bins of 0.005 meV, on up to eight randomly shifted k-meshes.", "BoltzTraP2 interpolated the bands from 441 k-points that symmetry leaves distinct, and misses further points near the edges by about 1 meV. The crystal's lattice planes lie up to 10.1 Å apart, so each k-point near a band edge was put on a line of 16 across the zone, at right angles to those planes. As a check, the sums were repeated with lines of half as many, and with a Fourier series that is smoother from one line to the next, each time with other random shifts. That changes the given tables of Seebeck coefficients and conductivities by 1% or less, with a coefficient's size taken as at least 86 μV/K and at most 500."]}, "run_times": {"this_property": ["r²SCAN single point (17 atoms, 49 k-points): 7 s on 4 vCPUs (AMD EPYC).", "r²SCAN single point (17 atoms, 242 k-points): 6 s on 16 vCPUs (AMD EPYC).", "r²SCAN single point with band energies (17 atoms, 49 k-points, bands at 69 k-points): 6 s on 16 vCPUs (AMD EPYC).", "r²SCAN single point with band energies (17 atoms, 49 k-points, bands at 10 k-points): 8 s on 4 vCPUs (AMD EPYC).", "r²SCAN+SOC single point with band energies, 2 runs (17 atoms, 49 k-points): 14 s (bands at 69 k-points) and 17 s (bands at 42 k-points) on 16 vCPUs (AMD EPYC).", "r²SCAN+SOC single point with band energies, 2 runs (17 atoms, 49 k-points, bands at 188 k-points): 38 to 57 s each on 16 vCPUs (Intel Xeon).", "BoltzTraP2, band interpolation and Boltzmann transport, 3 runs (17 atoms, 13 bands): from 50 s (221 irreducible k-points) to 61 s (441 irreducible k-points) on 4 vCPUs (Intel Xeon), summing to 2.7 min.", "BoltzTraP2, band interpolation and search for valleys (17 atoms, 13 bands, 71 irreducible k-points): 2 s on 4 vCPUs (Intel Xeon).", "Together these used 49 vCPU-minutes."]}}